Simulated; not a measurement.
{"formula": "Zr2SbAs", "space_group": "R3m", "property": "relaxed structure and formation energy", "method": {"name": "r²SCAN", "program": "dft", "known_error": "On compounds other than oxides and halides in our tests, it missed measured formation enthalpies by 0.06 eV per atom and volumes by 1.6% on average. Its competing phases and elements may have used any of our builds. Put on one zero, their energies agreed within 0.13 meV per atom in nine of ten, but about one magnetic run in fifty ended in another state."}, "notes": ["A learned potential took the relaxation's first steps, and DFT finished it. No distortion of lower symmetry was looked for, except any that an order of spins or orbitals brings, so the crystal may be unstable against one.", "The values with spin–orbit coupling rest on a further run, with no atom moved. All the others leave it out.", "The hull is built from a list of measured and predicted phases of these elements, in the same method. Most of those were relaxed by a learned potential and then loosely by DFT, which in a few left the potential's cell as it was.", "In our tests the cohesive energies of 22 transition metals missed by 0.4 eV per atom on average, and a compound carries its elements' errors in proportion.", "The states at the Fermi level are averaged over about 0.1 eV.", "A label such as Zr1 counts that element's sites, in the structure's order."], "caution": "Some of these results are doubtful; see the notes after them.", "structure": {"cell": {"a": 3.889, "c": 20.525}, "sites": [["Zr", "3a", 0, 0, 0], ["Zr", "3a", 0, 0, 0.189], ["Sb", "3a", 0, 0, 0.4271], ["As", "3a", 0, 0, 0.5958]], "relaxed_in": "r²SCAN", "before_relaxation": {"source": "a calculated one from the Alexandria database", "space_group": "R3m", "cell": {"a": 3.894, "c": 20.639}, "sites": [["Zr", "3a", 0, 0, 0], ["Zr", "3a", 0, 0, 0.1891], ["Sb", "3a", 0, 0, 0.4273], ["As", "3a", 0, 0, 0.5955]]}}, "values": {"formation_energy_eV_per_atom": -1.09, "energy_above_hull_meV_per_atom": 47, "cohesive_energy_eV_per_atom": 5.29, "band_gap_eV": 0.0, "states_at_fermi_level_per_eV_per_atom": 0.1, "unenhanced_sommerfeld_coefficient_mJ_per_K2_per_mol_of_atoms": 0.25, "density_g_per_cm3": 7.03, "volume_Å3_per_atom": 22.4, "magnetic_order": "none", "formation_energy_with_spin_orbit_eV_per_atom": -1.092, "band_gap_with_spin_orbit_eV": 0.0, "states_at_fermi_level_with_spin_orbit_per_eV_per_atom": 0.1, "dimensions_of_bonding": 3, "is_polar": true, "nearest_neighbours_Å": {"Zr–As": 2.68, "Zr–Sb": 2.96}, "neighbours": {"Zr1": "3 As at 2.68 Å, 3 Sb at 2.96 Å and 3 Zr at 3.72 Å", "Zr2": "3 As at 2.70 Å, 3 Sb at 2.98 Å and 3 Zr at 3.72 Å", "Sb": "6 Zr (3 at 2.96 and 3 at 2.98 Å) [trigonal prism]", "As": "6 Zr (3 at 2.68 and 3 at 2.70 Å) [AsZr₆ octahedron]"}, "shortest_distances_of_other_pairs_Å": {"Sb–Sb": 3.89}, "lowest_mixture_of_other_formulas": [{"formula": "ZrAs", "space_group": "P6_3/mmc", "share_of_atoms": 0.5, "formation_energy_eV_per_atom": -1.332, "structure_is_from": "the Materials Project"}, {"formula": "ZrSb", "space_group": "Cmcm", "share_of_atoms": 0.5, "formation_energy_eV_per_atom": -0.814, "structure_is_from": "the Materials Project"}], "energy_above_that_mixture_meV_per_atom": -17}, "notes_on_the_results": {"notes": ["Through its 3 As, each Zr shares edges with 3 Zr, and corners with 9 Zr (Zr–As–Zr 92 to 179°). That count leaves out Sb.", "The formation energy is relative to ω-Zr (lower in r²SCAN than its usual form), rhombohedral Sb and black As (not its usual form).", "The crystal lies 47 meV per atom above another structure of this formula, one built by analogy with a form of Zr₂SbP, in space group P6_3/mmc. That structure has a formation energy of −1.138 eV per atom and 22.4 Å³ per atom, and is listed with 8 atoms in its primitive cell. On its own mesh of k-points, that structure's gap is zero in r²SCAN.", "No lower state came from starting with parallel spins.", "It has no gap, as the valence and conduction bands overlap, by at least 0.25 eV.", "With spin–orbit coupling it has no gap, as the valence and conduction bands overlap by at least 0.20 eV. Without it there is none, as they overlap by at least 0.25 eV. The two overlaps come from different k-points, so a change in them needn't all be the coupling's."]}, "run_times": {"relaxation_and_ground_state": ["The learned potential PET-MAD, first guess at the structure, which DFT may not use (4 atoms): 10 s on 4 vCPUs (Intel Xeon).", "r²SCAN single point, 4 runs (4 atoms): from 7 s to 15 s (both of those: 392 k-points, spin-polarised, light settings) on 4 vCPUs, summing to 39 s.", "r²SCAN relaxation (4 atoms, 500 k-points, 5 steps): 21 s on 4 vCPUs (Intel Xeon).", "r²SCAN relaxation (4 atoms, 2,916 k-points, 3 steps): 12 s on 16 vCPUs (Intel Xeon).", "r²SCAN single point with band energies, 3 runs (4 atoms, 500 k-points): from 9 s (bands at 18 k-points) to 13 s (bands at 29 k-points) on 4 vCPUs, summing to 33 s.", "r²SCAN single point with band energies (4 atoms, 500 k-points, bands at 838 k-points): 12 s on 16 vCPUs (Intel Xeon).", "r²SCAN single point with density of states (4 atoms, 1,728 k-points): 24 s on 4 vCPUs (Intel Xeon).", "r²SCAN+SOC single point with density of states (4 atoms, 1,728 k-points): 38 s on 16 vCPUs (Intel Xeon).", "r²SCAN+SOC single point with band energies (4 atoms, 1,728 k-points, bands at 11 k-points): 19 s on 16 vCPUs (Intel Xeon).", "Together these used 30 vCPU-minutes."]}}